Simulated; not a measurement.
{"formula": "TiFe6Sn6", "space_group": "P6/mmm", "property": "Mössbauer parameters", "of": {"nucleus": "119Sn"}, "method": {"name": "r²SCAN", "program": "dft", "known_error": "In our tests its isomer shifts missed 27 measured ones by 0.12 mm/s on average, and its splittings were typically a quarter off, and too large for tin(II)."}, "notes": ["The parameters are for atoms at rest. Velocities are for the γ ray of 23.87 keV. The splitting has the sign of eQVzz, for the excited level's tabulated quadrupole moment Q of −132 mb (Stone, IAEA, INDC(NDS)-0833, 2021). A site's number counts its element's sites in the structure's order.", "The hyperfine field rests on the calculated magnetic order, leaves out its orbital and dipolar parts, and isn't given as a value. At Sb in Pd₂MnSb it was 15% too large (Phys. Rev. C 13, OSTI 7362589).", "The isomer shift is against CaSnO₃ or SnO₂, from the density at the nucleus by a straight line that is fitted to the measured shifts of 27 sites. How well it ranks similar crystals hasn't been tested.", "Spin–orbit coupling is left out, which can move the gradients at and beside Sn. In our tests it moved some heavy elements' by next to nothing, and Bi's in Bi₂Se₃ by over half.", "The gradients are those of the magnetic state, whose order, uneven filling of the orbitals or slight distortion can give a site a gradient or an asymmetry that the structure's symmetry forbids.", "The remaining notes are on the crystal's structure and ground state.", "r²SCAN puts the magnetic metals Cr, Fe and Co too low in energy beside many of their compounds, so one that has been made can seem unstable, most of all where that element is among its competing phases. r²SCAN puts grey tin, the reference for Sn, about 0.1 eV per atom too far below white tin, the metal (against the real difference in Mehl et al., arXiv:2010.07168). So a metal's formation energy can be about 0.1 eV too high for each Sn atom, as our fit to measured intermetallics also finds, with a wide scatter. That changes its energy above the hull only where elemental Sn is a competing phase.", "r²SCAN can give a metal moments that are too large, or that the real one lacks, and can choose the wrong order."], "values": {"sites": {"Sn1": {"isomer_shift_mm_per_s": 1.56, "quadrupole_splitting_mm_per_s": 1.23, "Vzz_1e21_V_per_m2": -14.8, "asymmetry": 0, "Vzz_axis": "along c", "contact_hyperfine_field_T": null}, "Sn2": {"isomer_shift_mm_per_s": 1.85, "quadrupole_splitting_mm_per_s": 1.8, "Vzz_1e21_V_per_m2": -21.8, "asymmetry": 0, "Vzz_axis": "along c", "contact_hyperfine_field_T": null}, "Sn3": {"isomer_shift_mm_per_s": 1.81, "quadrupole_splitting_mm_per_s": 0.15, "Vzz_1e21_V_per_m2": -1.82, "asymmetry": 0, "Vzz_axis": "along c (towards a neighbouring Ti)", "contact_hyperfine_field_T": null}}, "mean_isomer_shift_mm_per_s": 1.74}, "structure": {"cell": {"a": 5.323, "c": 8.918}, "sites": [["Ti", "1a", 0, 0, 0], ["Fe", "6i", 0.5, 0, 0.2476], ["Sn", "2c", "1/3", "2/3", 0], ["Sn", "2d", "1/3", "2/3", 0.5], ["Sn", "2e", 0, 0, 0.3193]], "relaxed_in": "r²SCAN", "starting_structure": "a guess, made by putting other elements into a known structure and scaling its cell"}, "ground_state": {"method": "r²SCAN", "program": "dft", "energy_above_hull_meV_per_atom": 76, "magnetic_order": "antiferromagnetic"}, "notes_on_the_results": {"notes": ["At Sn1 the calculation gives a contact hyperfine field of zero.", "At Sn2 the calculation gives a contact hyperfine field of zero.", "At Sn3 the calculation gives a contact hyperfine field of size 61.9 T.", "By Löwdin's projections, Sn1's valence shell holds 1.41 s and 3.18 p electrons, of which the p orbital along the axis of Vzz holds 1.19 electrons, and the two across it 1.00 each on average; Sn2's valence shell holds 1.47 s and 2.84 p electrons, of which the p orbital along the axis of Vzz holds 1.17 electrons, and the two across it 0.84 each on average; Sn3's valence shell holds 1.51 s and 3.08 p electrons, of which the p orbital along the axis of Vzz holds 1.02 electrons, and the two across it 1.03 each on average. These counts move charge from anions to cations, so they compare only between sites with like neighbours, and to about 0.03 electron. In our tests such counts followed large changes of a gradient, but not always those of about 10%. In a few test crystals an s electron was worth about +3.6 mm/s of shift, and a p electron −0.4."]}, "run_times": {"this_property": ["r²SCAN single point with electric field gradients, 2 runs (13 atoms, spin-polarised): 39 s (1,008 k-points) and 46 s (600 k-points) on 16 vCPUs (AMD EPYC).", "r²SCAN single point (13 atoms, 600 k-points, spin-polarised): 54 s on 16 vCPUs (AMD EPYC).", "Together these used 37 vCPU-minutes."]}}